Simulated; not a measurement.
{"formula": "CaIn2PaTe4", "space_group": "P2/m", "property": "altermagnetism and spin splitting", "method": {"name": "r²SCAN+rVV10", "program": "dft", "known_error": "Its classing of a given order agreed with a second analysis for all 137 antiferromagnets in our tests, so it is as sure as the calculated order and structure."}, "notes": ["The remaining notes are on the crystal's structure and ground state.", "A partly filled 5f shell has several states in r²SCAN, and a calculation can end in one that is up to 0.1 eV per atom above the lowest, with another gap and another ranking of the magnetic orders.", "The moments on protactinium are the spins alone, without the orbital moment, which opposes the spin and is usually as large or larger. The real moments on protactinium, and their order, may be quite different, or they may vanish.", "Spin–orbit coupling, which is left out, splits the 5f bands of protactinium, and may change the band gap markedly.", "r²SCAN+rVV10 can choose the wrong magnetic order, or give one to a crystal that really has none."], "caution": "The crystal's structure or ground state is in some doubt; see the notes after the results.", "structure": {"cell": {"a": 7.664, "b": 4.476, "c": 8.439, "beta": 107.73}, "sites": [["Ca", "1a", 0, 0, 0], ["In", "1f", 0, 0.5, 0.5], ["In", "1g", 0.5, 0, 0.5], ["Pa", "1e", 0.5, 0.5, 0], ["Te", "2m", 0.2664, 0, 0.7749], ["Te", "2n", 0.2521, 0.5, 0.224]], "relaxed_in": "r²SCAN+rVV10", "starting_structure": "a calculated one from the Alexandria database"}, "values": {"is_altermagnet": false, "largest_spin_moment_within_a_sphere_μB": 1.1}, "ground_state": {"method": "r²SCAN+rVV10", "program": "dft", "energy_above_hull_meV_per_atom": null, "magnetic_order": "antiferromagnetic"}, "notes_on_the_results": {"notes": ["In the calculated order, spins are opposed in all of the Pa–Pa pairs at 4.48 Å. The real crystal's pattern can be another.", "It isn't an altermagnet, since a translation takes one spin's atoms to the other's, which makes the two spins' bands the same at every k-point. None of the orders that were searched is one.", "The remaining notes are on the crystal's structure and ground state.", "In r²SCAN+rVV10, a gap as narrow as this crystal's is often half the real one, or less.", "The f electrons can settle in several states here, and a plain start needn't reach the lowest. So after a first relaxation and search of the magnetic orders, the DFT code searched for it, on coarse settings and with no symmetry imposed. The r²SCAN+rVV10 structure and order were then found again, starting from that search's orbitals. A lower state may still exist, as in a larger cell. Each search of the orbitals was also tried with a negligible U, of 10⁻⁶ eV, which can change where it ends. The crystal isn't compared with competing phases, since their orbitals weren't searched in that way. The ground state wasn't run with spin–orbit coupling, since such a run can't be started from chosen orbitals here."]}}